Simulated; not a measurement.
{"material": "Al on GaP(110)", "family": "semiconductors under one contact", "design": {"semiconductor": "GaP", "face": "(110)", "contact": "Al"}, "name": "Al on GaP(110)", "semiconductor": "GaP", "semiconductor_face": "(110)", "contact": "Al", "contact_structure": "fcc", "contact_space_group": "Fm-3m", "spin": "none, so any magnetic order is left out", "terminating_element": null, "segregated_element": null, "method": "Periodic cells of alternating semiconductor and contact, each with two interfaces and its own orientation of the contact, which takes the strain. The learned potential PET-MAD chose each cell's endings and arrangement. Our DFT code then relaxed all but the semiconductor's middle in r²SCAN (PAW, 480 eV). A barrier joins r²SCAN's Fermi level to the bulk's HSE06 band edges through the electrostatic potential in that middle, with spin–orbit coupling in the valence edge. It and the interface energy are means of the cell's two interfaces. The interface energy is against the bulk semiconductor and the strained contact, whose strain energy is the learned potential's, at the chemical potentials given, which are in the middle of any range that is left free, and against the pure element for any added atoms. That with no reservoir has each cell at the potentials that favour it least, of those that the two crystals allow. A relaxation has settled once its forces are under 0.12 eV/Å and the next step promises under 0.03 eV, or once they are under 0.35 eV/Å and two steps have gained under 0.03 eV.", "check_against_measurements": {"summary": "The calculated electron barriers were compared with 84 published values, for cleanly laid metals and a few silicides on 16 semiconductors, and their difference between two semiconductors under one contact was 0.42 eV off (root mean square), or 0.38 eV without two partly finished cases. Diamond, SiC, GaN and ZnO were then set aside, as their barriers had been 0.6 to 1.2 eV off in separate checks of changing the contact, and on the other eleven it was 0.30 eV off, against 0.58 eV for predicting none, with barriers that were 0.16 eV too low on average, and nearly 0.4 eV on ZnS, ZnTe and CdTe. The difference between two contacts on one III–V crystal was worse than predicting none, and so was that between two nitrides or other such compounds on Si or Ge. On Ge, counting a later comparison, six of the seven contacts that were calculated under 0.35 eV measure 0.49 to 0.60. The ordered alloys, InAs, GaSb, AlSb, AlP, BP, BAs, BeTe, CdSe, the polar faces of CdS, compound contacts on any of these but Si and Ge, hole barriers, interface energies and the effect of changing the face are unchecked.", "properties": {"electron barrier": {"bar": "missed, with an error in a change of 0.42 eV, against a bar of 0.40 and 1.50 for predicting no change, once two partly finished cases are counted", "least_change_taken_as_resolved": "0.45 eV"}}, "failed": {"a barrier's change between two contacts on one III–V crystal": "an error in a change of 0.22 eV, against a bar of 0.40 and 0.17 for predicting no change", "a barrier's change between two nitrides or other such compounds on Si or Ge": "an error in a change of 0.36 eV, against a bar of 0.40 and 0.26 for predicting no change"}}, "notes": ["every interface is clean and at 0 K; the search lets the outer 3 to 4 Å of each crystal mix, which for a reactive metal can take up most or all of the contact, as that may be only 11 Å thick", "the search is short and can miss the lowest arrangement, and the barriers have no image lowering or band bending", "the k-mesh is shifted to leave out the zone's centre, so states at a band's very edge aren't sampled; a negative barrier means that the Fermi level lies in the band, and its size is rough", "VASP supplied the band edges' small steps from the k-mesh to the true extrema, and the spin–orbit shift"], "caution": "Some of these results are doubtful; see the notes after them.", "electron_barrier_eV": 1.31, "hole_barrier_eV": 0.92, "hse06_band_gap_eV": 2.23, "interface_energy_J_per_m2": 0.48, "interface_energy_with_no_reservoir_J_per_m2": 0.95, "values_are": "means over the cells", "cells_without_a_result": 0, "barrier_standard_error_eV": 0.08, "barrier_standard_error_is": "from the 0.14 eV by which such a contact's cells usually scatter", "chemical_potentials_against_the_elements_eV": {"Ga": -0.53, "P": -0.53, "Al": 0.0}, "cells": [{"contact_face": "(110)", "contact_strains_percent": [-3.5, -3.5], "area_angstrom2": 42.0, "formula": "Al35Ga26P32", "electron_barrier_eV": 1.35, "hole_barrier_eV": 0.89, "interface_energy_J_per_m2": 0.31, "k_mesh": [4, 4, 1], "largest_force_eV_per_angstrom": 0.094, "relaxation_settled": true, "thickest_mixed_layer_angstrom": 1.9, "contact_atoms": 35, "contact_atoms_over_3.6_angstrom_from_the_semiconductors": 22, "structure_from_the_learned_potential": {"lattice_angstrom": [[3.854, 5.45, 0.0], [-3.854, 5.45, 0.0], [0.359, 0.246, 42.573]], "species": ["Al", "Al", "Al", "Al", "Al", "Al", "Al", "Al", "Al", "Al", "P", "P", "P", "Al", "Al", "Ga", "Ga", "P", "P", "P", "P", "Ga", "Ga", "Ga", "Ga", "P", "P", "Ga", "P", "Ga", "P", "Ga", "P", "Ga", "P", "Ga", "P", "Ga", "P", "Ga", "P", "Ga", "P", "Ga", "P", "Ga", "P", "Ga", "P", "Ga", "P", "Ga", "P", "Ga", "P", "P", "P", "Ga", "Ga", "Ga", "Ga", "P", "P", "P", "Ga", "Ga", "P", "Al", "P", "P", "Al", "P", "Al", "Al", "Al", "Al", "Al", "Al", "Al", "Al", "Al", "Al", "Al", "Al", "Al", "Al", "Al", "Al", "Al", "Al", "Al", "Al", "Al"], "cartesian_positions_angstrom": [[-2.312, 4.574, -18.619], [1.506, 4.586, -18.559], [1.503, 7.358, -18.601], [-2.354, 7.335, -18.57], [3.46, 5.87, -17.15], [-0.426, 6.047, -17.225], [-0.374, 3.166, -17.02], [-1.858, 7.667, -15.721], [1.369, 7.656, -15.739], [1.286, 4.754, -15.694], [-0.161, 9.592, -15.46], [-1.916, 6.74, -13.522], [1.93, 6.936, -13.48], [-0.05, 10.908, -13.466], [0.082, 5.442, -13.479], [-1.911, 8.142, -11.575], [1.945, 8.245, -11.534], [-0.018, 9.547, -11.543], [0.044, 4.089, -11.547], [1.937, 6.839, -9.634], [-1.917, 6.792, -9.642], [-0.008, 10.907, -9.612], [0.029, 5.458, -9.617], [-1.92, 8.174, -7.712], [1.934, 8.192, -7.7], [0.0, 9.54, -7.697], [0.013, 4.092, -7.702], [0.001, 0.005, -5.773], [-1.923, 6.812, -5.786], [0.007, 5.454, -5.774], [1.93, 6.819, -5.781], [1.927, 2.725, -3.854], [0.0, 9.538, -3.854], [-1.927, 2.725, -3.854], [0.0, 4.088, -3.854], [0.0, 0.0, -1.927], [-1.927, 6.812, -1.927], [0.0, 5.45, -1.927], [1.927, 6.812, -1.927], [-1.927, 8.175, 0.0], [0.0, 9.538, 0.0], [-1.927, 2.725, 0.0], [0.0, 4.088, 0.0], [0.0, 0.0, 1.927], [-1.927, 6.812, 1.927], [0.0, 5.45, 1.927], [1.927, 6.812, 1.927], [1.927, 2.725, 3.854], [0.0, 9.538, 3.854], [-1.927, 2.725, 3.854], [0.0, 4.088, 3.854], [-0.003, 0.006, 5.766], [-1.929, 6.81, 5.776], [-0.003, 5.442, 5.796], [1.922, 6.811, 5.777], [-0.007, 9.54, 7.679], [-0.007, 4.081, 7.741], [-1.927, 8.174, 7.7], [1.914, 8.175, 7.7], [-0.01, 10.916, 9.579], [-0.01, 5.424, 9.697], [-1.925, 6.804, 9.622], [1.905, 6.804, 9.622], [-0.014, 9.562, 11.492], [1.893, 8.179, 11.53], [-1.92, 8.178, 11.53], [-0.014, 4.056, 11.669], [-0.017, 11.0, 13.354], [1.835, 6.792, 13.449], [-1.87, 6.792, 13.448], [-0.017, 5.285, 13.75], [-0.019, 9.788, 15.334], [-1.697, 8.108, 15.412], [1.634, 8.082, 15.426], [-0.033, 3.805, 16.215], [-0.066, 0.798, 16.761], [-0.053, 6.366, 16.751], [-2.015, 7.608, 18.083], [1.896, 7.602, 18.106], [-1.909, 4.822, 18.088], [1.792, 4.828, 18.124], [-0.048, 0.771, 19.559], [-0.065, 3.477, 19.639], [-0.07, 6.241, 19.57], [-0.056, 8.96, 19.539], [1.849, 7.571, 21.067], [-1.999, 4.858, 21.053], [-1.97, 7.567, 21.072], [1.883, 4.858, 21.035], [-0.075, 8.939, 22.55], [-0.07, 0.754, 22.534], [-0.04, 3.477, 22.52], [-0.043, 6.201, 22.534]]}, "structure_relaxed_in_r2scan": {"lattice_angstrom": [[3.854, 5.45, 0.0], [-3.854, 5.45, 0.0], [0.348, 0.246, 42.541]], "species": ["Al", "Al", "Al", "Al", "Al", "Al", "Al", "Al", "Al", "Al", "P", "P", "P", "Al", "Al", "Ga", "Ga", "P", "P", "P", "P", "Ga", "Ga", "Ga", "Ga", "P", "P", "Ga", "P", "Ga", "P", "Ga", "P", "Ga", "P", "Ga", "P", "Ga", "P", "Ga", "P", "Ga", "P", "Ga", "P", "Ga", "P", "Ga", "P", "Ga", "P", "Ga", "P", "Ga", "P", "P", "P", "Ga", "Ga", "Ga", "Ga", "P", "P", "P", "Ga", "Ga", "P", "Al", "P", "P", "Al", "P", "Al", "Al", "Al", "Al", "Al", "Al", "Al", "Al", "Al", "Al", "Al", "Al", "Al", "Al", "Al", "Al", "Al", "Al", "Al", "Al", "Al"], "cartesian_positions_angstrom": [[-2.288, 4.566, -18.658], [1.524, 4.563, -18.574], [1.523, 7.339, -18.599], [-2.343, 7.296, -18.623], [3.53, 5.779, -17.168], [-0.393, 6.02, -17.246], [-0.328, 3.07, -17.07], [-1.848, 7.616, -15.717], [1.293, 7.694, -15.763], [1.203, 4.657, -15.647], [-0.193, 9.599, -15.386], [-1.918, 6.743, -13.508], [1.909, 6.958, -13.521], [-0.062, 10.944, -13.443], [0.069, 5.449, -13.459], [-1.925, 8.161, -11.578], [1.93, 8.26, -11.555], [-0.032, 9.566, -11.535], [0.032, 4.104, -11.526], [1.926, 6.854, -9.646], [-1.924, 6.809, -9.644], [-0.015, 10.92, -9.613], [0.018, 5.466, -9.615], [-1.926, 8.173, -7.714], [1.93, 8.19, -7.708], [-0.004, 9.548, -7.701], [0.007, 4.099, -7.698], [-0.002, 0.002, -5.775], [-1.926, 6.817, -5.782], [0.003, 5.453, -5.774], [1.928, 6.824, -5.783], [1.927, 2.725, -3.854], [0.0, 9.538, -3.854], [-1.927, 2.725, -3.854], [0.0, 4.088, -3.854], [0.0, 0.0, -1.927], [-1.927, 6.812, -1.927], [0.0, 5.45, -1.927], [1.927, 6.812, -1.927], [-1.927, 8.175, 0.0], [0.0, 9.538, 0.0], [-1.927, 2.725, 0.0], [0.0, 4.088, 0.0], [0.0, 0.0, 1.927], [-1.927, 6.812, 1.927], [0.0, 5.45, 1.927], [1.927, 6.812, 1.927], [1.927, 2.725, 3.854], [0.0, 9.538, 3.854], [-1.927, 2.725, 3.854], [0.0, 4.088, 3.854], [-0.004, 0.006, 5.763], [-1.928, 6.815, 5.774], [-0.003, 5.441, 5.796], [1.921, 6.815, 5.775], [-0.007, 9.546, 7.673], [-0.006, 4.088, 7.739], [-1.928, 8.175, 7.696], [1.915, 8.177, 7.697], [-0.011, 10.925, 9.57], [-0.008, 5.435, 9.695], [-1.926, 6.817, 9.617], [1.908, 6.821, 9.619], [-0.016, 9.578, 11.476], [1.895, 8.199, 11.525], [-1.921, 8.191, 11.524], [-0.009, 4.075, 11.658], [-0.024, 11.021, 13.326], [1.844, 6.828, 13.444], [-1.875, 6.804, 13.435], [-0.008, 5.333, 13.725], [-0.049, 9.783, 15.275], [-1.68, 8.074, 15.414], [1.579, 8.071, 15.442], [-0.041, 3.738, 16.316], [-0.04, 0.733, 16.786], [-0.05, 6.362, 16.794], [-2.045, 7.628, 18.106], [1.935, 7.61, 18.123], [-1.925, 4.837, 18.199], [1.802, 4.865, 18.21], [-0.044, 0.76, 19.602], [-0.059, 3.464, 19.673], [-0.055, 6.236, 19.627], [-0.053, 8.936, 19.554], [1.875, 7.571, 21.042], [-1.973, 4.869, 21.051], [-1.993, 7.563, 21.059], [1.861, 4.862, 21.044], [-0.063, 8.918, 22.51], [-0.083, 0.755, 22.488], [-0.038, 3.464, 22.504], [-0.029, 6.18, 22.512]]}}, {"contact_face": "(100)", "contact_strains_percent": [2.4, -3.5], "area_angstrom2": 63.0, "formula": "Al54Ga34P41", "electron_barrier_eV": 1.35, "hole_barrier_eV": 0.89, "interface_energy_J_per_m2": 0.53, "rough_electron_barriers_at_the_semiconductors_upper_and_lower_faces_from_the_field_in_its_middle_eV": [1.27, 1.43], "k_mesh": [6, 2, 1], "largest_force_eV_per_angstrom": 0.056, "relaxation_settled": true, "thickest_mixed_layer_angstrom": 1.9, "contact_atoms": 54, "contact_atoms_over_3.6_angstrom_from_the_semiconductors": 35, "structure_from_the_learned_potential": {"lattice_angstrom": [[0.0, 5.45, 0.0], [-11.561, 0.0, 0.0], [2.069, 0.056, 39.227]], "species": ["Al", "Al", "Al", "Al", "Al", "Al", "Al", "Al", "Al", "P", "Al", "Al", "Al", "Al", "P", "Al", "P", "P", "P", "P", "P", "Ga", "Ga", "Ga", "Ga", "Ga", "Ga", "P", "P", "P", "Ga", "P", "Ga", "P", "Ga", "P", "Ga", "P", "Ga", "P", "Ga", "P", "Ga", "P", "Ga", "P", "Ga", "P", "Ga", "P", "Ga", "P", "Ga", "P", "Ga", "P", "Ga", "P", "Ga", "P", "Ga", "P", "Ga", "P", "Ga", "P", "Ga", "P", "Ga", "P", "Ga", "P", "P", "P", "P", "Ga", "Ga", "Ga", "Ga", "Ga", "Ga", "P", "P", "P", "P", "Al", "P", "P", "Ga", "Al", "Al", "Al", "P", "Al", "Al", "Al", "Al", "Al", "Al", "Al", "Al", "Al", "Al", "Al", "Al", "Al", "Al", "Al", "Al", "Al", "Al", "Al", "Al", "Al", "Al", "Al", "Al", "Al", "Al", "Al", "Al", "Al", "Al", "Al", "Al", "Al", "Al", "Al", "Al"], "cartesian_positions_angstrom": [[-0.429, 4.474, -15.429], [-3.39, 4.481, -15.43], [-3.31, 1.817, -15.34], [-0.505, 1.805, -15.343], [-9.167, 4.468, -15.175], [-6.215, 4.464, -15.176], [-5.994, 1.814, -14.649], [-9.395, 1.821, -14.616], [-7.685, 5.691, -13.288], [-1.912, 1.418, -13.322], [-4.143, 0.322, -13.214], [-11.255, 0.314, -13.209], [-9.639, 2.598, -11.769], [-5.755, 2.596, -11.769], [-7.695, 4.024, -11.588], [-1.917, 2.914, -11.527], [-3.935, 4.135, -11.519], [-11.459, 4.131, -11.513], [-5.802, 1.376, -9.685], [-9.593, 1.376, -9.685], [-1.918, 1.41, -9.656], [-7.697, 5.4, -9.625], [-3.869, 5.489, -9.582], [-11.528, 5.492, -9.581], [-5.781, 2.728, -7.728], [-9.619, 2.729, -7.729], [-1.92, 2.731, -7.698], [-7.7, 4.087, -7.686], [-3.85, 4.091, -7.691], [-11.552, 4.091, -7.692], [0.007, 0.004, -5.77], [-1.923, 1.362, -5.778], [-7.704, 0.011, -5.771], [-9.632, 1.368, -5.792], [-3.852, 0.004, -5.77], [-5.776, 1.367, -5.792], [-9.634, 2.725, -3.854], [0.0, 4.088, -3.854], [-5.781, 2.725, -3.854], [-7.708, 4.088, -3.854], [-1.927, 2.725, -3.854], [-3.854, 4.088, -3.854], [-7.708, 0.0, -1.927], [-9.634, 1.362, -1.927], [-3.854, 0.0, -1.927], [-5.781, 1.362, -1.927], [0.0, 0.0, -1.927], [-1.927, 1.362, -1.927], [-5.781, 2.725, 0.0], [-7.708, 4.088, 0.0], [-1.927, 2.725, 0.0], [-3.854, 4.088, 0.0], [-9.634, 2.725, 0.0], [0.0, 4.088, 0.0], [-3.854, 0.0, 1.927], [-5.781, 1.362, 1.927], [0.0, 0.0, 1.927], [-1.927, 1.362, 1.927], [-7.708, 0.0, 1.927], [-9.634, 1.362, 1.927], [-1.927, 2.725, 3.854], [-3.854, 4.088, 3.854], [-9.634, 2.725, 3.854], [0.0, 4.088, 3.854], [-5.781, 2.725, 3.854], [-7.708, 4.088, 3.854], [-0.003, -0.004, 5.781], [-1.928, 1.357, 5.782], [-7.716, 0.0, 5.773], [-9.643, 1.358, 5.779], [-3.856, 0.0, 5.774], [-5.786, 1.356, 5.78], [-3.856, 4.068, 7.692], [-7.727, 4.073, 7.69], [-11.568, 4.088, 7.722], [-5.795, 2.724, 7.696], [-1.922, 2.722, 7.701], [-9.652, 2.713, 7.705], [-3.85, 5.464, 9.579], [-7.739, 5.431, 9.606], [-11.57, 5.428, 9.668], [-5.801, 1.333, 9.616], [-1.932, 1.365, 9.648], [-9.654, 1.348, 9.638], [-7.721, 4.074, 11.533], [-5.771, 2.7, 11.529], [-3.914, 4.186, 11.567], [-0.024, 4.048, 11.613], [-9.644, 2.723, 11.558], [-1.978, 2.685, 11.612], [-4.878, 0.253, 13.415], [-7.583, 5.434, 13.505], [-9.542, 1.368, 13.492], [-11.418, 5.334, 13.619], [-2.306, 0.992, 13.739], [-2.839, 3.586, 14.007], [-5.677, 2.993, 14.126], [-4.064, 1.782, 15.866], [-1.276, 4.689, 15.882], [-9.906, 1.895, 15.829], [-7.157, 4.44, 15.915], [-10.033, 4.565, 15.902], [-4.281, 4.571, 15.981], [-1.245, 1.974, 15.98], [-6.987, 1.694, 15.997], [-11.389, 0.529, 17.903], [-8.54, 0.438, 17.904], [-5.632, 0.446, 17.974], [-2.741, 0.478, 17.93], [-11.383, 3.266, 17.945], [-8.497, 3.168, 17.907], [-5.619, 3.175, 17.956], [-2.765, 3.216, 17.935], [-9.897, 4.575, 19.963], [-7.028, 4.539, 19.994], [-4.208, 4.568, 20.029], [-1.311, 4.588, 19.932], [-9.942, 1.837, 19.915], [-7.058, 1.808, 19.969], [-4.206, 1.835, 19.959], [-1.317, 1.848, 19.94], [-8.454, 3.178, 21.956], [-5.624, 3.129, 22.101], [-2.781, 3.197, 21.946], [-11.402, 3.193, 21.877], [-8.437, 0.496, 22.009], [-5.622, 0.467, 22.119], [-2.8, 0.512, 22.009], [-11.401, 0.481, 21.914]]}, "structure_relaxed_in_r2scan": {"lattice_angstrom": [[0.0, 5.45, 0.0], [-11.561, 0.0, 0.0], [1.963, 0.066, 39.331]], "species": ["Al", "Al", "Al", "Al", "Al", "Al", "Al", "Al", "Al", "P", "Al", "Al", "Al", "Al", "P", "Al", "P", "P", "P", "P", "P", "Ga", "Ga", "Ga", "Ga", "Ga", "Ga", "P", "P", "P", "Ga", "P", "Ga", "P", "Ga", "P", "Ga", "P", "Ga", "P", "Ga", "P", "Ga", "P", "Ga", "P", "Ga", "P", "Ga", "P", "Ga", "P", "Ga", "P", "Ga", "P", "Ga", "P", "Ga", "P", "Ga", "P", "Ga", "P", "Ga", "P", "Ga", "P", "Ga", "P", "Ga", "P", "P", "P", "P", "Ga", "Ga", "Ga", "Ga", "Ga", "Ga", "P", "P", "P", "P", "Al", "P", "P", "Ga", "Al", "Al", "Al", "P", "Al", "Al", "Al", "Al", "Al", "Al", "Al", "Al", "Al", "Al", "Al", "Al", "Al", "Al", "Al", "Al", "Al", "Al", "Al", "Al", "Al", "Al", "Al", "Al", "Al", "Al", "Al", "Al", "Al", "Al", "Al", "Al", "Al", "Al", "Al", "Al"], "cartesian_positions_angstrom": [[-0.395, 4.468, -15.415], [-3.303, 4.498, -15.42], [-3.31, 1.829, -15.298], [-0.447, 1.801, -15.312], [-9.111, 4.494, -15.079], [-6.111, 4.504, -15.167], [-6.08, 1.838, -15.013], [-9.264, 1.806, -14.492], [-7.408, 5.747, -13.167], [-1.958, 1.326, -13.335], [-4.373, 0.33, -13.248], [-11.216, 0.313, -13.202], [-9.648, 2.628, -11.75], [-5.825, 2.551, -11.686], [-7.712, 4.032, -11.553], [-1.961, 2.894, -11.585], [-3.987, 4.11, -11.589], [-11.501, 4.126, -11.532], [-5.812, 1.351, -9.63], [-9.616, 1.368, -9.693], [-1.948, 1.404, -9.686], [-7.715, 5.4, -9.607], [-3.887, 5.454, -9.624], [-11.557, 5.486, -9.602], [-5.788, 2.726, -7.71], [-9.64, 2.723, -7.741], [-1.936, 2.716, -7.721], [-7.717, 4.077, -7.676], [-3.856, 4.086, -7.703], [-11.571, 4.089, -7.704], [-0.002, -0.002, -5.778], [-1.928, 1.363, -5.783], [-7.715, 0.009, -5.772], [-9.643, 1.368, -5.793], [-3.855, 0.001, -5.78], [-5.782, 1.362, -5.779], [-9.634, 2.725, -3.854], [0.0, 4.088, -3.854], [-5.781, 2.725, -3.854], [-7.708, 4.088, -3.854], [-1.927, 2.725, -3.854], [-3.854, 4.088, -3.854], [-7.708, 0.0, -1.927], [-9.634, 1.362, -1.927], [-3.854, 0.0, -1.927], [-5.781, 1.362, -1.927], [0.0, 0.0, -1.927], [-1.927, 1.362, -1.927], [-5.781, 2.725, 0.0], [-7.708, 4.088, 0.0], [-1.927, 2.725, 0.0], [-3.854, 4.088, 0.0], [-9.634, 2.725, 0.0], [0.0, 4.088, 0.0], [-3.854, 0.0, 1.927], [-5.781, 1.362, 1.927], [0.0, 0.0, 1.927], [-1.927, 1.362, 1.927], [-7.708, 0.0, 1.927], [-9.634, 1.362, 1.927], [-1.927, 2.725, 3.854], [-3.854, 4.088, 3.854], [-9.634, 2.725, 3.854], [0.0, 4.088, 3.854], [-5.781, 2.725, 3.854], [-7.708, 4.088, 3.854], [0.015, -0.015, 5.782], [-1.916, 1.341, 5.77], [-7.694, -0.021, 5.787], [-9.618, 1.34, 5.772], [-3.845, -0.018, 5.784], [-5.771, 1.344, 5.778], [-3.834, 4.045, 7.698], [-7.691, 4.045, 7.706], [-11.522, 4.041, 7.69], [-5.764, 2.687, 7.713], [-1.897, 2.699, 7.69], [-9.607, 2.67, 7.708], [-3.8, 5.426, 9.602], [-7.68, 5.378, 9.646], [-11.515, 5.37, 9.626], [-5.756, 1.291, 9.629], [-1.86, 1.284, 9.58], [-9.6, 1.302, 9.642], [-7.638, 4.002, 11.587], [-5.665, 2.592, 11.59], [-3.761, 3.993, 11.468], [0.012, 4.007, 11.565], [-9.597, 2.695, 11.549], [-1.877, 2.57, 11.528], [-5.194, 0.833, 13.717], [-7.73, 5.387, 13.541], [-9.67, 1.314, 13.472], [-11.582, 5.352, 13.514], [-2.431, 1.196, 13.781], [-3.051, 3.928, 13.787], [-5.725, 3.471, 14.156], [-4.092, 2.014, 15.898], [-1.358, 4.744, 15.776], [-9.781, 1.944, 15.808], [-7.259, 4.487, 16.013], [-10.09, 4.598, 15.845], [-4.271, 4.758, 16.018], [-1.261, 2.024, 16.005], [-6.893, 1.731, 15.884], [-11.41, 0.534, 17.872], [-8.552, 0.497, 17.939], [-5.681, 0.514, 18.023], [-2.767, 0.55, 17.964], [-11.374, 3.277, 17.94], [-8.503, 3.208, 17.997], [-5.635, 3.223, 17.953], [-2.755, 3.286, 17.964], [-9.919, 4.602, 20.03], [-7.055, 4.595, 20.088], [-4.242, 4.614, 20.087], [-1.294, 4.618, 19.961], [-9.951, 1.864, 19.985], [-7.075, 1.861, 20.033], [-4.254, 1.874, 20.01], [-1.331, 1.88, 19.987], [-8.468, 3.219, 22.083], [-5.659, 3.204, 22.22], [-2.791, 3.252, 22.018], [-11.438, 3.205, 21.979], [-8.45, 0.522, 22.118], [-5.647, 0.517, 22.241], [-2.799, 0.54, 22.062], [-11.439, 0.501, 22.018]]}}, {"contact_face": "(110)", "contact_strains_percent": [-3.5, -3.5], "area_angstrom2": 63.0, "formula": "Al55Ga40P45", "electron_barrier_eV": 1.25, "hole_barrier_eV": 0.99, "interface_energy_J_per_m2": 0.61, "k_mesh": [4, 4, 1], "largest_force_eV_per_angstrom": 0.072, "relaxation_settled": true, "thickest_mixed_layer_angstrom": 2.0, "contact_atoms": 55, "contact_atoms_over_3.6_angstrom_from_the_semiconductors": 36, "structure_from_the_learned_potential": {"lattice_angstrom": [[3.854, 5.45, 0.0], [-7.707, 5.45, 0.0], [1.457, -2.557, 42.118]], "species": ["Al", "Al", "Al", "Al", "Al", "Al", "Al", "Al", "Al", "Al", "Al", "Al", "Al", "Al", "Al", "Al", "P", "Al", "Al", "P", "Ga", "Ga", "P", "P", "Al", "Ga", "P", "Ga", "Ga", "P", "P", "P", "P", "P", "Ga", "Ga", "Ga", "Ga", "Ga", "Ga", "P", "P", "P", "Ga", "P", "Ga", "P", "Ga", "P", "Ga", "P", "Ga", "P", "Ga", "P", "Ga", "P", "Ga", "P", "Ga", "P", "Ga", "P", "Ga", "P", "Ga", "P", "Ga", "P", "Ga", "P", "Ga", "P", "Ga", "P", "Ga", "P", "Ga", "P", "Ga", "P", "Ga", "P", "Ga", "P", "P", "P", "P", "Ga", "Ga", "Ga", "Ga", "Ga", "Ga", "P", "P", "P", "P", "Ga", "P", "Al", "P", "Ga", "Al", "P", "Al", "P", "Al", "Al", "Al", "Al", "Al", "Al", "Al", "Al", "Al", "Al", "Al", "Al", "Al", "Al", "Al", "Al", "Al", "Al", "Al", "Al", "Al", "Al", "Al", "Al", "Al", "Al", "Al", "Al", "Al", "Al", "Al", "Al", "Al"], "cartesian_positions_angstrom": [[2.842, 5.723, -19.023], [0.259, 4.825, -19.003], [-6.148, 6.6, -19.032], [-2.328, 3.936, -19.024], [-3.6, 7.518, -19.025], [-1.037, 8.504, -18.97], [-1.655, 6.195, -17.565], [0.881, 7.107, -17.571], [2.166, 3.433, -17.588], [-0.4, 2.57, -17.574], [-2.952, 9.75, -17.467], [-4.22, 5.282, -17.412], [2.762, 5.761, -16.157], [-6.207, 6.735, -16.098], [0.201, 4.749, -16.049], [-1.786, 7.957, -15.555], [-3.83, 4.079, -15.362], [-1.758, 2.952, -15.305], [-4.347, 8.756, -15.22], [-5.769, 6.848, -13.643], [0.018, 5.452, -13.562], [-3.876, 10.801, -13.544], [-1.919, 6.814, -13.461], [1.986, 6.867, -13.462], [-3.854, 5.455, -13.45], [-5.789, 8.183, -11.597], [0.029, 4.122, -11.593], [-1.909, 8.174, -11.532], [-1.898, 2.76, -11.516], [-3.844, 9.531, -11.543], [-3.846, 4.091, -11.529], [-5.776, 6.808, -9.669], [-1.918, 6.806, -9.621], [1.947, 6.825, -9.618], [0.023, 5.466, -9.636], [-3.844, 5.449, -9.608], [-3.85, 10.899, -9.614], [-5.777, 8.178, -7.726], [-1.917, 8.173, -7.696], [-1.918, 2.737, -7.692], [0.011, 4.093, -7.718], [-3.845, 9.531, -7.702], [-3.852, 4.088, -7.692], [-3.853, 5.454, -5.771], [-1.923, 6.807, -5.776], [-7.704, 5.45, -5.776], [-5.78, 6.815, -5.794], [0.008, 5.45, -5.78], [-1.921, 1.363, -5.779], [-1.927, 8.175, -3.854], [-3.854, 4.088, -3.854], [-5.781, 8.175, -3.854], [-3.854, 9.538, -3.854], [-1.927, 2.725, -3.854], [0.0, 4.088, -3.854], [-3.854, 5.45, -1.927], [-1.927, 6.812, -1.927], [-7.708, 5.45, -1.927], [-5.781, 6.812, -1.927], [0.0, 5.45, -1.927], [-1.927, 1.362, -1.927], [-1.927, 8.175, 0.0], [-3.854, 4.088, 0.0], [-5.781, 8.175, 0.0], [-3.854, 9.538, 0.0], [-1.927, 2.725, 0.0], [0.0, 4.088, 0.0], [-3.854, 5.45, 1.927], [-1.927, 6.812, 1.927], [-7.708, 5.45, 1.927], [-5.781, 6.812, 1.927], [0.0, 5.45, 1.927], [-1.927, 1.362, 1.927], [-1.927, 8.175, 3.854], [-3.854, 4.088, 3.854], [-5.781, 8.175, 3.854], [-3.854, 9.538, 3.854], [-1.927, 2.725, 3.854], [0.0, 4.088, 3.854], [-3.856, 5.446, 5.785], [-1.928, 6.807, 5.774], [-7.713, 5.451, 5.775], [-5.783, 6.808, 5.797], [-0.003, 5.445, 5.771], [-1.936, 1.357, 5.772], [-0.014, 4.065, 7.684], [-3.857, 9.528, 7.699], [-3.86, 4.09, 7.728], [-1.93, 8.18, 7.684], [-1.94, 2.711, 7.695], [-5.787, 8.171, 7.731], [-0.012, 5.429, 9.589], [-3.854, 10.885, 9.613], [-3.873, 5.469, 9.653], [-1.934, 6.803, 9.6], [1.913, 6.778, 9.608], [-5.794, 6.824, 9.694], [-0.055, 4.061, 11.502], [-1.891, 8.186, 11.482], [-3.864, 9.519, 11.579], [-1.984, 2.693, 11.52], [-3.873, 4.122, 11.605], [-5.855, 8.118, 11.695], [-7.7, 5.628, 13.396], [-1.907, 6.79, 13.427], [0.027, 5.289, 13.52], [1.833, 6.833, 13.493], [-3.398, 4.9, 13.828], [-5.992, 7.559, 14.26], [-3.496, 8.494, 14.435], [-2.719, 2.76, 15.412], [-0.185, 3.691, 15.65], [2.341, 4.585, 15.743], [-1.436, 7.229, 15.796], [-6.619, 5.36, 15.794], [-4.151, 6.306, 15.916], [-0.862, 1.424, 17.138], [0.462, 5.937, 17.168], [-2.126, 4.963, 17.182], [-4.679, 4.004, 17.23], [-6.029, 7.764, 17.222], [-3.404, 8.588, 17.241], [-2.754, 2.715, 18.721], [-6.634, 5.452, 18.685], [-1.479, 7.228, 18.735], [-0.205, 3.667, 18.678], [2.372, 4.57, 18.701], [-4.065, 6.347, 18.723], [0.451, 5.892, 20.18], [-3.426, 8.631, 20.162], [-2.131, 4.989, 20.169], [-0.828, 1.371, 20.161], [-5.99, 7.734, 20.154], [-4.717, 4.079, 20.145], [-0.196, 3.644, 21.637], [-4.068, 6.352, 21.619], [-2.779, 2.725, 21.588], [2.37, 4.548, 21.624], [-6.623, 5.45, 21.623], [-1.495, 7.247, 21.625]]}, "structure_relaxed_in_r2scan": {"lattice_angstrom": [[3.854, 5.45, 0.0], [-7.707, 5.45, 0.0], [1.481, -2.555, 42.067]], "species": ["Al", "Al", "Al", "Al", "Al", "Al", "Al", "Al", "Al", "Al", "Al", "Al", "Al", "Al", "Al", "Al", "P", "Al", "Al", "P", "Ga", "Ga", "P", "P", "Al", "Ga", "P", "Ga", "Ga", "P", "P", "P", "P", "P", "Ga", "Ga", "Ga", "Ga", "Ga", "Ga", "P", "P", "P", "Ga", "P", "Ga", "P", "Ga", "P", "Ga", "P", "Ga", "P", "Ga", "P", "Ga", "P", "Ga", "P", "Ga", "P", "Ga", "P", "Ga", "P", "Ga", "P", "Ga", "P", "Ga", "P", "Ga", "P", "Ga", "P", "Ga", "P", "Ga", "P", "Ga", "P", "Ga", "P", "Ga", "P", "P", "P", "P", "Ga", "Ga", "Ga", "Ga", "Ga", "Ga", "P", "P", "P", "P", "Ga", "P", "Al", "P", "Ga", "Al", "P", "Al", "P", "Al", "Al", "Al", "Al", "Al", "Al", "Al", "Al", "Al", "Al", "Al", "Al", "Al", "Al", "Al", "Al", "Al", "Al", "Al", "Al", "Al", "Al", "Al", "Al", "Al", "Al", "Al", "Al", "Al", "Al", "Al", "Al", "Al"], "cartesian_positions_angstrom": [[2.817, 5.732, -19.033], [0.244, 4.821, -19.016], [-6.176, 6.613, -19.026], [-2.332, 3.929, -19.025], [-3.621, 7.504, -19.022], [-1.039, 8.487, -19.003], [-1.645, 6.212, -17.551], [0.889, 7.068, -17.588], [2.141, 3.442, -17.606], [-0.394, 2.549, -17.597], [-2.951, 9.763, -17.523], [-4.209, 5.268, -17.417], [2.8, 5.746, -16.205], [-6.192, 6.765, -16.083], [0.166, 4.691, -16.056], [-1.782, 7.971, -15.534], [-3.852, 4.093, -15.355], [-1.818, 2.887, -15.332], [-4.336, 8.755, -15.255], [-5.778, 6.835, -13.613], [0.045, 5.448, -13.581], [-3.904, 10.816, -13.557], [-1.909, 6.798, -13.467], [1.971, 6.889, -13.438], [-3.859, 5.46, -13.443], [-5.788, 8.18, -11.596], [0.034, 4.126, -11.592], [-1.916, 8.174, -11.555], [-1.892, 2.774, -11.508], [-3.849, 9.531, -11.557], [-3.848, 4.093, -11.527], [-5.777, 6.812, -9.66], [-1.918, 6.814, -9.628], [1.947, 6.828, -9.615], [0.02, 5.466, -9.65], [-3.848, 5.454, -9.616], [-3.85, 10.899, -9.633], [-5.779, 8.174, -7.725], [-1.919, 8.173, -7.704], [-1.917, 2.735, -7.694], [0.01, 4.098, -7.717], [-3.848, 9.535, -7.708], [-3.849, 4.092, -7.694], [-3.853, 5.453, -5.776], [-1.923, 6.813, -5.777], [-7.704, 5.447, -5.782], [-5.78, 6.818, -5.787], [0.006, 5.45, -5.784], [-1.921, 1.365, -5.775], [-1.927, 8.175, -3.854], [-3.854, 4.088, -3.854], [-5.781, 8.175, -3.854], [-3.854, 9.538, -3.854], [-1.927, 2.725, -3.854], [0.0, 4.088, -3.854], [-3.854, 5.45, -1.927], [-1.927, 6.812, -1.927], [-7.708, 5.45, -1.927], [-5.781, 6.812, -1.927], [0.0, 5.45, -1.927], [-1.927, 1.362, -1.927], [-1.927, 8.175, 0.0], [-3.854, 4.088, 0.0], [-5.781, 8.175, 0.0], [-3.854, 9.538, 0.0], [-1.927, 2.725, 0.0], [0.0, 4.088, 0.0], [-3.854, 5.45, 1.927], [-1.927, 6.812, 1.927], [-7.708, 5.45, 1.927], [-5.781, 6.812, 1.927], [0.0, 5.45, 1.927], [-1.927, 1.362, 1.927], [-1.927, 8.175, 3.854], [-3.854, 4.088, 3.854], [-5.781, 8.175, 3.854], [-3.854, 9.538, 3.854], [-1.927, 2.725, 3.854], [0.0, 4.088, 3.854], [-3.86, 5.448, 5.788], [-1.929, 6.812, 5.775], [-7.71, 5.454, 5.776], [-5.782, 6.819, 5.795], [-0.003, 5.448, 5.773], [-1.933, 1.363, 5.772], [-0.008, 4.079, 7.686], [-3.852, 9.54, 7.696], [-3.858, 4.097, 7.727], [-1.928, 8.18, 7.691], [-1.938, 2.721, 7.696], [-5.781, 8.177, 7.737], [-0.007, 5.432, 9.606], [-3.838, 10.915, 9.606], [-3.868, 5.476, 9.656], [-1.928, 6.813, 9.607], [1.916, 6.792, 9.605], [-5.777, 6.84, 9.691], [-0.029, 4.05, 11.503], [-1.906, 8.197, 11.499], [-3.847, 9.572, 11.56], [-1.973, 2.703, 11.524], [-3.868, 4.124, 11.603], [-5.797, 8.136, 11.712], [-7.758, 5.565, 13.455], [-1.908, 6.763, 13.417], [0.025, 5.285, 13.504], [1.821, 6.834, 13.493], [-3.425, 4.929, 13.813], [-5.958, 7.503, 14.265], [-3.465, 8.459, 14.486], [-2.719, 2.767, 15.42], [-0.165, 3.705, 15.631], [2.344, 4.552, 15.829], [-1.429, 7.252, 15.783], [-6.619, 5.366, 15.847], [-4.119, 6.303, 15.977], [-0.879, 1.431, 17.173], [0.431, 5.926, 17.19], [-2.133, 4.94, 17.218], [-4.687, 4.012, 17.276], [-6.032, 7.746, 17.246], [-3.418, 8.591, 17.28], [-2.766, 2.712, 18.73], [-6.631, 5.441, 18.69], [-1.494, 7.241, 18.731], [-0.223, 3.661, 18.71], [2.357, 4.568, 18.716], [-4.074, 6.354, 18.738], [0.426, 5.894, 20.164], [-3.418, 8.634, 20.153], [-2.143, 4.992, 20.145], [-0.844, 1.361, 20.156], [-5.99, 7.712, 20.145], [-4.714, 4.088, 20.134], [-0.2, 3.654, 21.589], [-4.061, 6.357, 21.601], [-2.783, 2.725, 21.558], [2.361, 4.54, 21.585], [-6.603, 5.444, 21.61], [-1.489, 7.263, 21.598]]}}], "notes_on_the_results": {"notes": ["in cells 1, 2 and 3 the two interfaces together are rich in the semiconductor's anions, as the search could choose among a face's endings and add atoms; a real contact with fewer to draw on could have another barrier", "in all of its cells the two crystals have mixed, so the interface isn't abrupt: the barrier there is that of the mixed layer found, and not of the contact's own crystal and face, and the interface energy includes the heat of that reaction, as far as this thin cell and short search let it go", "the search could add or remove atoms at the chemical potentials given, as if from a reservoir, and the interface energy includes what that gained; had the two crystals been their only source, with pure elements left over, the same cells would give 0.95 J/m², or less if those elements reacted in turn"]}, "run_times": ["structure search with the learned potential PET-MAD, 5 runs (93 to 225 atoms): 412 to 1,107 s each on 16 vCPUs (AMD EPYC, Intel Xeon).", "r²SCAN relaxation in our DFT code, 3 runs (93 to 140 atoms): 51 to 216 s each on 16 vCPUs (AMD EPYC).", "r²SCAN single point in our DFT code (93 atoms): 412 s on 16 vCPUs (Intel Xeon).", "r²SCAN single point in our DFT code, 2 runs (129 to 140 atoms): 93 to 149 s each on 16 vCPUs (AMD EPYC, Intel Xeon)."]}